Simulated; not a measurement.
{"formula": "LiYCu2P2", "space_group": "P-3m1", "property": "surface energy and work function", "of": {"face": "(0 1 -1 1)", "termination": "half a plane of Li, with Cu at 0.50 Å beneath it as cut"}, "method": {"name": "r²SCAN on a slab", "program": "dft", "known_error": "In our r²SCAN tests, work functions were 0.2 eV too low on average and up to 0.7 (37 faces of 16 crystals), and five elements' mean surface energies within 21% of measurement; compounds' are untested."}, "notes": ["The surface stress is rough: in our test on one face of a metal, it went from 0.8 to 1.9 N/m with the mesh and the thickness.", "The cut leaves half of one plane on each side, and a face that ends in a whole plane can have very different values.", "The cut breaks 13.6 Y–Cu (3.16 Å), 10.2 Li–Cu (2.55 Å), 10.2 Li–P (2.77 Å), 6.8 Cu–P (2.33 Å), 6.8 Y–P (2.87 Å) and 3.4 Li–Y (3.30 Å) bonds per nm², for the two new faces together.", "The slab is bare and stoichiometric. A learned potential (PET-OMat) chose its cut and starting positions, from which r²SCAN relaxed it. A reconstruction may have been missed, and no other thickness was tried."], "caution": "Some of these results are doubtful; see the notes after them.", "values": {"surface_energy_J_per_m2": 0.87, "work_function_eV": 3.07, "tensile_surface_stress_averaged_over_directions_N_per_m": 1.2, "outer_atoms_move_out_from_slab_middle_A": {"Li": -0.04}}, "structure": {"cell": {"a": 3.964, "c": 6.599}, "sites": [["Li", "1a", 0, 0, 0], ["Y", "1b", 0, 0, 0.5], ["Cu", "2d", "1/3", "2/3", 0.1689], ["P", "2d", "1/3", "2/3", 0.7634]], "relaxed_in": "r²SCAN", "starting_structure": "a calculated one from the Materials Project", "slab": {"atoms": 60, "thickness_A": 15.2, "surface_cell": {"a": 7.7, "b": 7.93, "gamma": 75.1}}}, "ground_state": {"method": "r²SCAN", "program": "dft", "energy_above_hull_meV_per_atom": 0, "magnetic_order": "none"}, "notes_on_the_results": {"notes": ["Relaxing moves Cu atoms by up to 1.1 Å, so the values are of a face that has rearranged, and may no longer end as it was cut.", "Another cut of this face gives 0.96 J/m², as the mean of its two sides."]}, "run_times": {"this_property": ["The learned potential PET-OMat, first guess at the structure, which DFT may not use (6 atoms): 10 s on 4 vCPUs (AMD EPYC).", "The learned potential PET-OMat, screening and relaxations of candidate slabs, 3 runs (at most 112 atoms): from 67 s (1 face) to 3.3 min (12 faces) on 16 vCPUs (AMD EPYC), summing to 5.6 min.", "r²SCAN relaxation in a fixed cell, 4 runs (cell with vacuum): from 39 s (24 atoms, 60 k-points, 5 steps) to 2.1 min (30 atoms, 50 k-points, 6 steps) on 16 vCPUs, summing to 6.3 min.", "r²SCAN single point, 7 runs: from 25 s (12 atoms, 1,232 k-points) to 3.7 min (60 atoms, 56 k-points, cell with vacuum) on 16 vCPUs, summing to 8.1 min.", "r²SCAN single point (6 atoms, 2,464 k-points): 1.8 min on 4 vCPUs (Intel Xeon).", "Together these used 5.5 vCPU-hours.", "These runs were for 4 cuts of its faces together."]}}